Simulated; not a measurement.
{"formula": "MgSiO3", "space_group": "C2/c", "property": "point defect", "of": {"defect": "Al on Si's site"}, "method": {"name": "r²SCAN supercell at one k-point, searched from several starting structures in PBEsol, corrected for its size, and set against HSE06's band edges", "program": "VASP 6.6.1, with our DFT code for the band edges and the permittivity, and pydefect 0.10.1 for the correction", "known_error": "Twenty-four acceptors' levels were 0.26 eV from measured ones on average, and mostly too deep; formation energies were 0.5 eV off for Schottky and Frenkel pairs, nearly all in halides, and a like calculation of neutral oxygen vacancies was 0.8 eV off."}, "notes": ["Charges from +1 to −1 were calculated, in a supercell of 80 atoms whose images lie 9.6 Å apart. There, at one mean-value k-point, away from Γ, VASP relaxed ten defect structures with PBEsol, and then, with r²SCAN, the best at each charge that the defect held. A relaxation stops, often at its first step in the second functional, once it is predicted to gain under 4 meV more in the first or 8 meV in the second, and that gain is counted. One that runs out of steps may have up to 50 meV left. The size correction (after Kumagai and Oba) uses a static permittivity of 6.1 to 8.3 by axis.", "The remaining notes are on the crystal's structure and ground state.", "A real form can lie above another if it is made at high pressure or temperature. DFT can also misrank two forms, as r²SCAN puts rutile above anatase, and hcp Co above bcc.", "The gap in r²SCAN is typically 20 to 30% too narrow, by our tests."], "caution": "Some of these results are doubtful; see the notes after them.", "values": {"host_band_gap_eV": 6.64, "stable_charges": [0, -1], "transition_levels": [{"charges": "0/-1", "above_valence_band_eV": 1.58, "below_conduction_band_eV": 5.06}], "formation_energy_with_fermi_level_at_valence_band_top_eV": {"0": 1.89, "-1": 3.46}, "formation_energy_with_fermi_level_in_mid_gap_eV": 0.14, "growth_for_these_energies": {"favours_the_defect": "most", "chemical_potentials_from_elements_at_0_K_eV": {"Al": -6.67, "Si": -6.86}, "in_equilibrium_with": ["O₂ gas at 1000 K and 1 bar", "solid SiO₂ from the Materials Project", "solid Mg₂SiO₄ from the Materials Project", "solid Mg₂Al₄Si₅O₁₈ from the Materials Project"]}, "unpaired_electrons": {"0": 1, "-1": 0}, "capture_of_a_carrier": {"charge_before": 0, "captures": "electron", "zero_phonon_line_eV": 5.06, "relaxation_energy_eV": 1.38, "mean_phonon_energy_meV": 76, "huang_rhys_factor": 18.1, "classical_barrier_to_nonradiative_capture_eV": 2.46, "emission_peak_if_radiative_eV": 3.68, "emission_width_at_300_K_eV": 0.81}}, "structure": {"cell": {"a": 9.39, "b": 8.818, "c": 4.993, "beta": 102.45}, "sites": [["Mg", "4e", 0, 0.0958, 0.25], ["Mg", "4e", 0, 0.7286, 0.25], ["Si", "8f", 0.2017, 0.4095, 0.2853], ["O", "8f", 0.1211, 0.2656, 0.1322], ["O", "8f", 0.1218, 0.0916, 0.6408], ["O", "8f", 0.1469, 0.4419, 0.5785]], "relaxed_in": "r²SCAN", "starting_structure": "a calculated one from the Materials Project"}, "ground_state": {"method": "r²SCAN", "program": "our DFT code", "energy_above_hull_meV_per_atom": 9, "magnetic_order": "none"}, "notes_on_the_results": {"notes": ["Aligned by the mean electrostatic potential, HSE06's valence-band top lies 0.88 eV below r²SCAN's, and its conduction-band bottom 0.20 eV above r²SCAN's, whose gap is 5.55 eV with the supercell's settings. Unless it is said below, a deep level stays put while those edges move, so its depth changes by that edge's shift.", "At a charge of −1, it has 4 O at 1.69 to 1.80 Å, where Si had 4 O at 1.59 to 1.68 Å. At a charge of 0, with one unpaired electron and 68% of the atoms' spin on one O, it has 4 O at 1.71 to 1.79 Å, where Si had 4 O at 1.59 to 1.68 Å.", "These energies put the crystal 2 meV per atom above its competing phases of other formulas, which is within the functional's error, so it is taken as level with them, which narrows the chemical potentials' range or fixes them.", "At a charge of 0 the defect can capture an electron from the conduction-band bottom, which frees 5.06 eV. The atoms then move, by 1.8 amu^½ Å in mass-weighted distance, and give 1.38 eV to phonons, so the emission peaks at 3.68 eV. Of that relaxation, 0.45 eV is the correction for the cell's size, mostly for the ions' polarisation beyond it. The motion and its forces are only those within the cell. By the forces that set off that motion, the phonons' mean energy is 76 meV, and so the Huang–Rhys factor is 18. That makes the band 0.76 eV wide at half its height in the cold, and 0.81 eV at 300 K. The two states' parabolas cross 2.5 eV up, which is the classical barrier to capture without light. Any error in HSE06's gap passes into these energies. Stiff modes rule the phonons' mean energy, so the Huang–Rhys factor is a lower bound. In our tests in GaN, this method's emission peaks were 0.15 to 0.9 eV too low.", "With the Fermi level at the valence-band top, the formation energy is 2.98 eV at a charge of +1. By these runs that charge is never stable, and in a larger cell the defect may not keep it.", "O₂ is taken as no richer than at 1000 K and 1 bar, and all else is at 0 K. With the Fermi level less than 3.18 eV below the conduction-band bottom its energy is below zero, so it would form until it had pushed the Fermi level back.", "Only the nearest neighbours are listed, so longer bonds may be left out. HSE06 often makes so wide a gap too narrow, by a few tenths of an eV or, in the widest, by over 2 eV, so levels may lie further from one edge or both than is given, and one just inside the true gap may be missed. The edges' error also passes into the formation energies of charged states, and of those with a shallow or localised carrier.", "The remaining notes are on the crystal's structure and ground state.", "The crystal lies 9 meV per atom above another structure of this formula, a measured one (COD 1548551) in space group P2_1/c."]}, "run_times": {"this_property": ["Our DFT code, r²SCAN single point (20 atoms, 48 k-points): 9 s on 4 vCPUs (AMD EPYC).", "Our DFT code, HSE06 single point with band energies (20 atoms, 36 k-points, bands at 1 k-point): 38 s on 16 vCPUs (AMD EPYC).", "Our DFT code, r²SCAN single point with band energies (20 atoms, 90 k-points, bands at 4 k-points): 12 s on 4 vCPUs (AMD EPYC).", "Our DFT code, r²SCAN DFPT Γ-point phonons, permittivity and Born charges with their ground state (20 atoms, 48 k-points, further k-points of its own for the field's response): 43 s on 16 vCPUs (AMD EPYC).", "pydefect, finite-size charge corrections, 11 runs: 2 to 4 s each on 4 vCPUs (AMD EPYC), summing to 37 s.", "Its runs, timed or not, include those on the perfect crystal, and any on an element, but not those behind its hull of competing phases."]}}